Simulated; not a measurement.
{"formula": "BaPr2Sc2O7", "space_group": "P4_2/mnm", "property": "band gap under pressure", "method": {"name": "r²SCAN, from cells of slightly less and more volume with the shape and atoms relaxed, at 0 K", "program": "our DFT code", "known_error": "In our tests of r²SCAN on nine mostly stiff crystals without moments, the gap's dE/d ln V was on average 1.0 eV from the measured one and its dE/dP 7 meV per GPa, though a soft crystal's error per GPa can be many times that; none of those tests used our PAW files with 4f in the core."}, "notes": ["With 4f held in the core, the band edges are those of the other electrons, and the real crystal may have a 4f level between them.", "The remaining notes are on the crystal's structure and ground state.", "Pr is calculated as trivalent, with its 4f electrons held in the core, so their moment and levels are left out. Its PAW file is pslibrary's, regenerated with an added f projector that was set by agreement with VASP.", "Pr's filled 4f level can really lie above the anions' bands, and narrow the gap greatly.", "The gap in r²SCAN is usually too narrow, unless a real 4f level lies inside it."], "values": {"gap_slope_with_pressure_meV_per_GPa": 17.9, "gap_slope_with_log_volume_eV": -2.6, "least_direct_gap_slope_with_log_volume_eV": -2.09, "hydrostatic_bulk_modulus_GPa": 145}, "structure": {"cell": {"a": 5.812, "c": 20.51}, "sites": [["Ba", "4f", 0.2408, 0.2408, 0], ["Pr", "8j", 0.2278, 0.2278, 0.1836], ["Sc", "8j", 0.2436, 0.2436, 0.3996], ["O", "4e", 0, 0, 0.0939], ["O", "4e", 0, 0, 0.3736], ["O", "4g", 0.283, 0.717, 0], ["O", "8h", 0, 0.5, 0.1116], ["O", "8j", 0.3087, 0.3087, 0.2918]], "relaxed_in": "r²SCAN", "starting_structure": "a calculated one from the Materials Project"}, "ground_state": {"method": "r²SCAN", "program": "our DFT code", "energy_above_hull_meV_per_atom": 0, "band_gap_eV": 4.12, "magnetic_order_without_4f_moments": "none"}, "notes_on_the_results": {"notes": ["With 2% less and more volume (steps of 0.02 in ln V), and the shape and atoms relaxed, the pressure changes by +3.04 and −2.77 GPa, which is a bulk modulus of 145 GPa. Each 1% of volume changes a by 0.35% and c by 0.30%.", "The r²SCAN gap changes by +52 meV when squeezed and by −52 meV when stretched, so dE/d ln V is −2.60 eV and dE/dP is 17.9 meV per GPa.", "The least direct gap changes by +41 meV when squeezed and by −43 meV when stretched, so its dE/d ln V is −2.09 eV and its dE/dP is 14.4 meV per GPa."]}, "run_times": {"this_property": ["Our DFT code, r²SCAN relaxation in a fixed cell, 5 runs (48 atoms, 64 k-points): from 23 s (1 step) to 61 s (5 steps) on 16 vCPUs (AMD EPYC), summing to 3.3 min.", "Our DFT code, r²SCAN single point with band energies, 3 runs (48 atoms, 16 k-points, bands at 18 k-points): 19 to 21 s each on 16 vCPUs (AMD EPYC), summing to 60 s.", "Together these used 69 vCPU-minutes."]}}